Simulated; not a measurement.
{"formula": "Mn2VAl", "space_group": "Fm-3m", "property": "relaxed structure and ground state", "method": {"name": "revPBE", "program": "dft", "in_general": "The crystal is relaxed with density functional theory in a plane-wave PAW code, using revPBE, a GGA functional, with spin. DFT starts from a learned potential's guess (PET-MAD or PET-OMat) where that lies near the starting structure, and from the starting structure too where the guess goes far. A few collinear magnetic orders are tried wherever a moment survives, and the relaxation keeps the starting symmetry unless such an order lowers it. All this is at 0 K, for perfectly ordered crystals, without zero-point energy, spin–orbit coupling, a Hubbard U or long-range dispersion forces."}, "structure": {"cell": {"a": 5.849}, "sites": [["Mn", "8c", 0.25, 0.25, 0.25], ["V", "4a", 0, 0, 0], ["Al", "4b", 0.5, 0.5, 0.5]], "relaxed_in": "revPBE", "starting_structure": "a calculated one from the Materials Project", "before_relaxation": {"space_group": "Fm-3m", "cell": {"a": 6.061}, "sites": [["Mn", "8c", 0.25, 0.25, 0.25], ["V", "4a", 0, 0, 0], ["Al", "4b", 0.5, 0.5, 0.5]]}}, "values": {"volume_Å3_per_atom": 12.5, "density_g_per_cm3": 6.23, "formation_energy_eV_per_atom": -0.305, "band_gap_eV": 0.0, "magnetic_order": "ferrimagnetic", "net_spin_moment_μB_per_formula_unit": 2.0, "largest_atomic_spin_moment_μB": 1.46}, "notes_on_the_results": {"notes": ["Relaxed Mn₂VAl: space group Fm-3m, 4 atoms in the primitive cell, 12.50 Å³ per atom, 6.23 g/cm³", "Neighbours: Mn has 4 V at 2.53 Å, 4 Al at 2.53 Å and 6 Mn at 2.92 Å. V has 8 Mn at 2.53 Å and 6 Al at 2.92 Å. Al has 8 Mn at 2.53 Å and 6 V at 2.92 Å.", "Formation energy: −0.305 eV per atom, from α-Mn (space group I-43m, taken as ferrimagnetic, unlike the real metal), bcc V (space group Im-3m) and fcc Al (space group Fm-3m).", "Magnetism: ferrimagnetic, with a net moment of 2.00 μB per formula unit (μ₀M = 0.466 T). Spins are opposed in all of the Mn–V pairs at 2.53 Å and in none of the Mn–Mn pairs at 2.92 Å. The moments within atomic spheres, whose radii are about 0.4 of each atom's shortest bond and so grow with it, are Mn 1.46, V −0.85 μB.", "This is the lowest state found from 14 collinear starts. On the structure relaxed from parallel spins, rougher runs with fewer k-points give the states these energies in meV per Mn or V atom, by the share of pairs that are opposed: this order (all of Mn–V at 2.53 Å and none of Mn–Mn at 2.92 Å), 0; 3/4 of Mn–V at 2.53 Å and half of Mn–Mn at 2.92 Å (0.3 μB on V), +61; 2/3 of Mn–Mn at 2.92 Å (1.1 μB on Mn and no moment on V), +74. Some spins of a parallel start turned over by themselves, so there is no relaxed parallel state to compare with. The list leaves out further states, from +89 up.", "Band gap (revPBE): none, so it is a metal. The density of states at the Fermi level, averaged over about 0.1 eV, is 0.78 per eV per atom. Its spin polarisation is 99%, in favour of the minority spin. It is on the verge of being a half-metal, and isn't counted as one: the majority spin has a gap of 0.37 eV, with the Fermi level within 0.05 eV of its lower edge."]}, "run_times": {"this_calculation": ["revPBE single point, 8 runs (spin-polarised): from 2 s (4 atoms, 8×8×8 k-mesh, light settings) to 42 s (8 atoms, 864 k-points) on 4 vCPUs, summing to 1.8 min.", "revPBE single point, 2 runs (8 atoms, spin-polarised): 16 s (432 k-points, light settings) and 33 s (864 k-points) on 16 vCPUs (AMD EPYC).", "revPBE relaxation, 3 runs (spin-polarised): from 6 s (4 atoms, 9×9×9 k-mesh, 4 steps) to 16 s (8 atoms, 392 k-points, 6 steps) on 4 vCPUs, summing to 33 s.", "revPBE single point, 10 runs (light settings): from 3 s (4 atoms, 9×9×9 k-mesh) to 8 s (8 atoms, 432 k-points, spin-polarised) on 4 vCPUs, summing to 53 s.", "revPBE single point with band energies, 2 runs (4 atoms, 16×16×16 k-mesh, spin-polarised): 8 s (bands at 5 k-points) and 11 s (bands at 145 k-points) on 4 vCPUs (Intel Xeon).", "Together these used 27 vCPU-minutes."]}}